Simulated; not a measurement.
{"formula": "La2FeSnO6", "space_group": "R-3", "property": "lattice thermal conductivity", "of": {"temperature_K": 300}, "method": {"name": "harmonic phonons by finite displacements in r²SCAN+U", "program": "Our DFT code for the forces and phonopy 4.13 for the interpolation, with our own scripts for the force constants and sums", "known_error": "In our tests of r²SCAN, 11 of 136 crystals with a measured structure had an imaginary mode, and in 7 crystals whose lowest mode was at 20i to 73i cm⁻¹, VASP's lay within 9 cm⁻¹ of it."}, "notes": ["Its magnetic state has less symmetry than its space group, as has any distortion that comes with it, which can split modes, and where it makes two kinds of one named point, the softer is listed.", "Wavevectors q are in the reciprocal axes of the conventional cell.", "The values leave out spin–orbit coupling.", "The remaining notes are on the crystal's structure and ground state.", "In our tests on oxides, the gap in r²SCAN with a U missed measured ones by 0.5 eV on average, and was about as often too wide as too narrow.", "r²SCAN+U can choose the wrong magnetic order, or give one to a crystal that really has none."], "caution": "Some of these results are doubtful; see the notes after them.", "values": {"conductivity_W_per_m_K": null}, "structure": {"cell": {"a": 5.811, "c": 13.518}, "sites": [["La", "6c", 0, 0, 0.2489], ["Fe", "3a", 0, 0, 0], ["Sn", "3b", 0, 0, 0.5], ["O", "18f", 0.0113, 0.4146, 0.2514]], "relaxed_in": "r²SCAN+U (U = 2.5 eV on Fe)", "starting_structure": "a calculated one from the Alexandria database"}, "ground_state": {"method": "r²SCAN+U", "program": "our DFT code", "energy_above_hull_meV_per_atom": 49, "magnetic_order": "antiferromagnetic"}, "notes_on_the_results": {"notes": ["No conductivity was calculated, since the Boltzmann equation needs every phonon to be real.", "There are imaginary modes at 8 of the 8 wavevectors that were calculated. The lowest calculated mode is 414i cm⁻¹ at q = (0, 1/2, 1). It has 97% of its kinetic energy on O. O moves furthest. So the crystal, as calculated, would distort at 0 K. But the noise in the force constants is put at 0.50 eV/Å², far above the usual. With a Hubbard U that can mean that the slightest shifts rearrange the electrons, so that the forces aren't proportional to them. The size of that frequency then means little.", "With a Hubbard U, so large an imaginary mode, beside unusually noisy force constants, may mean that the electrons' calculated state is itself unstable, or nearly so, to an order of charges or orbitals that its cell or symmetry leaves out. It then doesn't show that the real crystal distorts. So none of its frequencies counts as a value.", "The remaining notes are on the crystal's structure and ground state.", "The lowest calculated mixture of competing phases rests on the fitted energy of Fe, with which that metal's compounds are usually off by 0.1 eV for each of its atoms, and seldom by over 0.3. Alloys and other metal-rich compounds of Fe are left out in r²SCAN+U, and one of them might lower the mixture."]}, "run_times": {"this_property": ["Our DFT code, r²SCAN+U single point, 151 runs (spin-polarised): from 34 s (20 atoms, 96 k-points) to 4.2 min (40 atoms, 48 k-points) on 16 vCPUs (AMD EPYC), summing to 5.2 h.", "Our DFT code, PBEsol+U single point, 4 runs (20 atoms, spin-polarised): from 13 s (24 k-points, light settings) to 23 s (36 k-points) on 4 vCPUs (AMD EPYC), summing to 70 s.", "Our DFT code, PBEsol+U single point (20 atoms, 150 k-points, spin-polarised): 35 s on 16 vCPUs (AMD EPYC).", "Our DFT code, PBEsol+U search for the lowest filling of the orbitals, 2 runs (20 atoms, 12 k-points, spin-polarised, light settings): 14 to 18 s each on 4 vCPUs (AMD EPYC).", "Our DFT code, PBEsol+U relaxation (20 atoms, 36 k-points, spin-polarised, 10 steps): 37 s on 16 vCPUs (AMD EPYC).", "Our DFT code, PBEsol+U single point with band energies, 2 runs (20 atoms, 150 k-points, spin-polarised): 21 s (bands at 29 k-points) and 36 s (bands at 147 k-points) on 16 vCPUs (AMD EPYC).", "Our DFT code, PBEsol+U DFPT permittivity and Born charges with their ground state (20 atoms, 60 k-points, further k-points of its own for the field's response, spin-polarised): 2.2 min on 16 vCPUs (AMD EPYC).", "phonopy, phonon spectrum and thermal properties from given force constants (10 atoms): 4 s on 4 vCPUs (Intel Xeon).", "phonopy, phonon density of states from given force constants (10 atoms): 3 s on 4 vCPUs (AMD EPYC).", "Together these used 84 vCPU-hours."]}}